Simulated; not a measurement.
{"formula": "Mn2Pd2PtCu2", "space_group": "C2/m", "property": "altermagnetism and spin splitting", "method": {"name": "r²SCAN", "program": "dft", "known_error": "Its classing of a given order agreed with a second analysis for all 137 antiferromagnets in our tests, so it is as sure as the calculated order and structure."}, "notes": ["In the calculated order, spins are opposed in all of the Mn–Mn pairs at 2.87 Å and in none at 3.64 Å. The real crystal's pattern can be another.", "The values leave out spin–orbit coupling.", "The remaining notes are on the crystal's structure and ground state.", "r²SCAN can give a metal moments that are too large, or that the real one lacks, and can choose the wrong order."], "structure": {"cell": {"a": 8.291, "b": 3.92, "c": 6.09, "beta": 99.4}, "sites": [["Mn", "4i", 0.2921, 0, 0.8464], ["Pd", "4i", 0.4161, 0, 0.2897], ["Pt", "2a", 0, 0, 0], ["Cu", "4i", 0.1366, 0, 0.4318]], "relaxed_in": "r²SCAN", "starting_structure": "a calculated one from the Alexandria database"}, "values": {"is_altermagnet": false, "largest_spin_moment_within_a_sphere_μB": 4.05}, "ground_state": {"method": "r²SCAN", "program": "dft", "energy_above_hull_meV_per_atom": 66, "magnetic_order": "antiferromagnetic"}, "notes_on_the_results": {"notes": ["It isn't an altermagnet, since a translation takes one spin's atoms to the other's, which makes the two spins' bands the same at every k-point. None of the orders that were searched is one."]}}